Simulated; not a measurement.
{"series": "Interstitial Cl at the interface, for amorphous SiO₂ between electrodes, by the electrode", "what_changes": "the electrode", "about": "These values are gathered from the members' own records, and the series may have further members that aren't given here. A pair of members is compared in the methods that have both. The methods disagree on it if two put it in opposite orders, each by more than any stated margin, and it's otherwise too close to tell if one is within that margin. Signs are counted likewise. A percentage is null where the mean size is within the margin. Agreement between methods doesn't show that they're right.", "quantities": [{"quantity": "the formation energy at the electrode's Fermi level, with atoms from their elements, in eV", "methods_and_checks": ["Plane-wave PAW DFT, with waves that fade out about a cutoff of 510 eV and end at 561, a shifted 2×2×1 k-mesh and 0.2 eV of Gaussian smearing, extrapolated to none. The meta-GGA r²SCAN relaxed all the atoms, and so did the screened hybrid HSE06 for a defect that was put over 3.5 Å into the oxide. The other values, with the meta-GGA LAK's and the GGA PBEsol's, are single points on r²SCAN's structures. Each functional's last run had a search for lower electronic states, and a free spin unless a note says otherwise. A hybrid gives the oxide the widest gap of these, and is the least suited to the metal. Against 10 measured barriers for electrons, in stacks with stoichiometric interfaces, HSE06 was 1.34 eV off on average (42% of their size), mostly too low. That failed our check, as it did no better between like cases than predicting no change. Against 8 measured barriers for electrons, in stacks with oxidised interfaces, HSE06 was 0.80 eV off on average (25% of their size), mostly too low. That failed our check, as it did no better between like cases than predicting no change. A defect's shift of the barrier had the measured sign in 9 of 9 cases in HSE06, as a median over sites, though 7 of those medians were under 0.1 eV. No formation energy or size of a shift was checked. The members also differ in their sites' own bonding. Each stack has its own density, of 6 to 11 × 10¹³ defects per cm², and no energy is corrected to a lone defect."], "members": [{"member": "Mo(110) with 1.8 more O per nm², 1.9 Å from the electrode's outer plane at interface 1", "HSE06": -2.74, "LAK": -2.84, "r²SCAN": -2.9, "PBEsol": -2.83}, {"member": "Ru(0001) with 1.1 more O per nm², 1.9 Å from the electrode's outer plane at interface 1", "note": "With a free spin HSE06 makes a false magnet of this electrode (0.32 μB on its average atom), so its values here have no spin.", "HSE06": -2.8, "LAK": -2.61, "r²SCAN": -2.76, "PBEsol": -2.75}], "agreement": {"margin": 0.05, "all methods": {"on_each_member's_sign": {"agree": 2, "disagree": 0}, "on_each_pair's_order": {"agree": 0, "disagree": 1}}, "LAK against HSE06": {"on_each_member's_sign": {"agree": 2, "disagree": 0}, "on_each_pair's_order": {"agree": 0, "disagree": 1}, "mean_difference": 0.045, "mean_absolute_difference_as_percent_of_the_mean_size": 5.2, "mean_absolute_difference_in_changes_between_members_as_percent_of_their_mean_size": 483.3}, "r²SCAN against HSE06": {"on_each_member's_sign": {"agree": 2, "disagree": 0}, "on_each_pair's_order": {"agree": 0, "disagree": 1}, "mean_difference": -0.06, "mean_absolute_difference_as_percent_of_the_mean_size": 3.6, "mean_absolute_difference_in_changes_between_members_as_percent_of_their_mean_size": 333.3}, "PBEsol against HSE06": {"on_each_member's_sign": {"agree": 2, "disagree": 0}, "on_each_pair's_order": {"agree": 0, "disagree": 1}, "mean_difference": -0.02, "mean_absolute_difference_as_percent_of_the_mean_size": 2.5, "mean_absolute_difference_in_changes_between_members_as_percent_of_their_mean_size": 233.3}}}, {"quantity": "the shift of the electron barrier at the nearer interface, scaled in proportion to 10¹⁴ defects per cm², in eV", "methods_and_checks": ["Plane-wave PAW DFT, with waves that fade out about a cutoff of 510 eV and end at 561, a shifted 2×2×1 k-mesh and 0.2 eV of Gaussian smearing, extrapolated to none. The meta-GGA r²SCAN relaxed all the atoms, and so did the screened hybrid HSE06 for a defect that was put over 3.5 Å into the oxide. The other values, with the meta-GGA LAK's and the GGA PBEsol's, are single points on r²SCAN's structures. Each functional's last run had a search for lower electronic states, and a free spin unless a note says otherwise. A hybrid gives the oxide the widest gap of these, and is the least suited to the metal. Against 10 measured barriers for electrons, in stacks with stoichiometric interfaces, HSE06 was 1.34 eV off on average (42% of their size), mostly too low. That failed our check, as it did no better between like cases than predicting no change. Against 8 measured barriers for electrons, in stacks with oxidised interfaces, HSE06 was 0.80 eV off on average (25% of their size), mostly too low. That failed our check, as it did no better between like cases than predicting no change. A defect's shift of the barrier had the measured sign in 9 of 9 cases in HSE06, as a median over sites, though 7 of those medians were under 0.1 eV. No formation energy or size of a shift was checked. The members also differ in their sites' own bonding. Each stack has its own density, of 6 to 11 × 10¹³ defects per cm², and no energy is corrected to a lone defect."], "members": [{"member": "Mo(110) with 1.8 more O per nm², 1.9 Å from the electrode's outer plane at interface 1", "HSE06": 0.03, "LAK": 0.04, "r²SCAN": 0.03, "PBEsol": 0.01}, {"member": "Ru(0001) with 1.1 more O per nm², 1.9 Å from the electrode's outer plane at interface 1", "note": "With a free spin HSE06 makes a false magnet of this electrode (0.32 μB on its average atom), so its values here have no spin.", "HSE06": -0.02, "LAK": -0.02, "r²SCAN": -0.04, "PBEsol": -0.07}], "agreement": {"margin": 0.02, "all methods": {"on_each_member's_sign": {"agree": 0, "disagree": 0, "too_close_to_tell": 2}, "on_each_pair's_order": {"agree": 1, "disagree": 0}}, "LAK against HSE06": {"on_each_member's_sign": {"agree": 1, "disagree": 0, "too_close_to_tell": 1}, "on_each_pair's_order": {"agree": 1, "disagree": 0}, "mean_difference": 0.005, "mean_absolute_difference_as_percent_of_the_mean_size": 20.0, "mean_absolute_difference_in_changes_between_members_as_percent_of_their_mean_size": 20.0}, "r²SCAN against HSE06": {"on_each_member's_sign": {"agree": 1, "disagree": 0, "too_close_to_tell": 1}, "on_each_pair's_order": {"agree": 1, "disagree": 0}, "mean_difference": -0.01, "mean_absolute_difference_as_percent_of_the_mean_size": 40.0, "mean_absolute_difference_in_changes_between_members_as_percent_of_their_mean_size": 40.0}, "PBEsol against HSE06": {"on_each_member's_sign": {"agree": 0, "disagree": 0, "too_close_to_tell": 2}, "on_each_pair's_order": {"agree": 1, "disagree": 0}, "mean_difference": -0.035, "mean_absolute_difference_as_percent_of_the_mean_size": 140.0, "mean_absolute_difference_in_changes_between_members_as_percent_of_their_mean_size": 60.0}}}]}